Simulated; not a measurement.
{"formula": "CrSnRuO6", "space_group": "P4_2nm", "property": "phonon spectrum", "method": {"name": "harmonic phonons by finite displacements in r²SCAN+U", "program": "The DFT code for the forces and phonopy 4.13 for the interpolation, with our own scripts for the force constants and sums", "known_error": "In our tests on crystals that r²SCAN makes magnetic metals, the highest optical frequency at Γ, without any longitudinal shift, was typically 4% from the measured one and at worst 19% (12 crystals), but it gave a stable ferromagnet (hcp Co) a large imaginary mode in two programs."}, "notes": ["The force constants are from frozen waves at 6 distinct wavevectors, on a superlattice that is at least 9 Å across.", "The electrons are smeared by 0.15 eV, which weakens any anomaly that comes from the Fermi surface.", "On a superlattice under 10 Å across the displacements may be off by 5% or more, since it has few of the long waves on which they rest.", "The sums over the modes are given whether or not the crystal survives to each temperature, and leave out anharmonicity, thermal expansion, the electrons' part and the spins' part.", "The forces are those of its calculated ferrimagnetic order at 0 K.", "The k-points can move a metal's low modes far: in our tests a denser mesh raised one by half in one metal, and made a large imaginary one real in another.", "An instability that the Fermi surface causes between the calculated wavevectors could be missed, as could a weak one to a uniform strain.", "The Debye temperature is that of a Debye spectrum with the same mean frequency, and can lie far from the usual one, which rests on the sound waves.", "The dispersion's lines are in the reciprocal axes of the conventional cell, and run from Γ up to the wave that doubles the primitive cell. A point with * is interpolated, which is least sure for the lowest branches, and can make a real mode imaginary. On a superlattice under 10 Å across, a low mode with * can be off by half or more, as one was in our test of HfVGe.", "The values leave out spin–orbit coupling.", "The remaining notes are on the crystal's structure and ground state.", "The magnetic orders were compared without spin–orbit coupling, which is strong on Ru, and can change which is lowest.", "r²SCAN+U can choose the wrong magnetic order, or give one to a crystal that really has none."], "caution": "Some of these results are doubtful; see the notes after them.", "structure": {"cell": {"a": 4.614, "c": 9.216}, "sites": [["Cr", "2a", 0, 0, 0], ["Sn", "2a", 0, 0, 0.3306], ["Ru", "2a", 0, 0, 0.6644], ["O", "4c", 0.1857, 0.1857, 0.8306], ["O", "4c", 0.1974, 0.1974, 0.506], ["O", "4c", 0.199, 0.199, 0.1598]], "relaxed_in": "r²SCAN+U (U = 1 eV on Cr)", "starting_structure": "a calculated one from the Alexandria database"}, "values": {"has_imaginary_modes": false, "highest_frequency_cm-1": 767, "optical_frequencies_at_gamma_cm-1": [113, 113, 122, 160, 160, 178, 210, 210, 217, 258, 269, 274, 274, 286, 286, 291, 317, 318, 318, 324, 324, 337, 337, 340, 361, 368, 388, 457, 460, 460, 482, 482, 519, 519, 539, 545, 550, 550, 550, 558, 562, 562, 600, 600, 605, 649, 663, 670, 678, 738, 762], "frequencies_at_zone_boundary_cm-1": {"Z": [72, 72, 73, 73, 147, 147, 164, 164, 169, 169, 208, 208, 240, 240, 265, 265, 296, 296, 309, 309, 314, 314, 320, 320, 345, 345, 359, 359, 381, 381, 458, 458, 485, 485, 517, 517, 543, 543, 545, 545, 556, 556, 556, 556, 577, 577, 601, 601, 653, 653, 673, 673, 751, 751], "M": [98, 98, 113, 113, 138, 138, 174, 174, 194, 194, 230, 230, 254, 254, 268, 268, 275, 275, 280, 280, 294, 294, 308, 308, 341, 341, 359, 359, 385, 385, 477, 477, 491, 491, 500, 500, 519, 519, 532, 532, 543, 543, 555, 555, 570, 570, 607, 607, 674, 674, 716, 716, 740, 740], "A": [100, 100, 116, 116, 153, 153, 177, 186, 220, 220, 229, 232, 244, 244, 252, 256, 261, 261, 272, 276, 276, 279, 291, 295, 355, 360, 362, 362, 403, 403, 472, 472, 493, 493, 496, 503, 520, 527, 527, 537, 537, 542, 558, 558, 569, 569, 608, 608, 666, 677, 709, 724, 736, 745], "X": [124, 124, 146, 146, 166, 166, 169, 169, 181, 181, 199, 199, 231, 231, 252, 252, 282, 282, 294, 294, 312, 312, 317, 317, 348, 348, 356, 356, 387, 387, 460, 460, 475, 475, 501, 501, 518, 518, 539, 539, 546, 546, 599, 599, 625, 625, 637, 637, 643, 643, 709, 709, 737, 737], "R": [128, 128, 149, 149, 159, 159, 173, 173, 182, 182, 212, 212, 235, 235, 265, 265, 273, 273, 278, 278, 301, 301, 306, 306, 351, 351, 368, 368, 387, 387, 458, 458, 472, 472, 501, 501, 531, 531, 540, 540, 542, 542, 602, 602, 624, 624, 634, 634, 640, 640, 721, 721, 728, 728]}, "dispersion_cm-1": {"(ζ, 0, 0)": {"ζ = 0": [0, 0, 0, 113, 113, 122, 160, 160, 178, 210, 210, 217, 258, 269, 274, 274, 286, 286, 291, 317, 318, 318, 324, 324, 337, 337, 340, 361, 368, 388, 457, 460, 460, 482, 482, 519, 519, 539, 545, 550, 550, 550, 558, 562, 562, 600, 600, 605, 649, 663, 670, 678, 738, 762], "ζ = 1/4*": [72, 99, 112, 122, 131, 153, 158, 172, 176, 194, 196, 217, 236, 255, 263, 270, 277, 293, 299, 303, 307, 320, 323, 325, 329, 340, 354, 364, 375, 389, 454, 463, 465, 481, 493, 513, 520, 524, 536, 541, 548, 551, 575, 587, 593, 611, 615, 630, 662, 665, 671, 672, 735, 766], "ζ = 1/2": [124, 124, 146, 146, 166, 166, 169, 169, 181, 181, 199, 199, 231, 231, 252, 252, 282, 282, 294, 294, 312, 312, 317, 317, 348, 348, 356, 356, 387, 387, 460, 460, 475, 475, 501, 501, 518, 518, 539, 539, 546, 546, 599, 599, 625, 625, 637, 637, 643, 643, 709, 709, 737, 737]}, "(ζ, ζ, 0)": {"ζ = 0": [0, 0, 0, 113, 113, 122, 160, 160, 178, 210, 210, 217, 258, 269, 274, 274, 286, 286, 291, 317, 318, 318, 324, 324, 337, 337, 340, 361, 368, 388, 457, 460, 460, 482, 482, 519, 519, 539, 545, 550, 550, 550, 558, 562, 562, 600, 600, 605, 649, 663, 670, 678, 738, 762], "ζ = 1/4*": [77, 95, 114, 143, 153, 160, 169, 177, 182, 186, 208, 213, 223, 241, 260, 275, 276, 284, 287, 302, 306, 314, 315, 329, 335, 339, 356, 365, 376, 392, 460, 469, 471, 483, 487, 507, 522, 527, 530, 544, 546, 561, 563, 573, 602, 606, 618, 629, 641, 672, 686, 697, 731, 765], "ζ = 1/2": [98, 98, 113, 113, 138, 138, 174, 174, 194, 194, 230, 230, 254, 254, 268, 268, 275, 275, 280, 280, 294, 294, 308, 308, 341, 341, 359, 359, 385, 385, 477, 477, 491, 491, 500, 500, 519, 519, 532, 532, 543, 543, 555, 555, 570, 570, 607, 607, 674, 674, 716, 716, 740, 740]}, "(0, 0, ζ)": {"ζ = 0": [0, 0, 0, 113, 113, 122, 160, 160, 178, 210, 210, 217, 258, 269, 274, 274, 286, 286, 291, 317, 318, 318, 324, 324, 337, 337, 340, 361, 368, 388, 457, 460, 460, 482, 482, 519, 519, 539, 545, 550, 550, 550, 558, 562, 562, 600, 600, 605, 649, 663, 670, 678, 738, 762], "ζ = 1/4*": [38, 38, 77, 100, 100, 135, 165, 165, 186, 197, 209, 209, 230, 269, 269, 273, 285, 291, 291, 316, 316, 322, 322, 330, 338, 341, 341, 364, 373, 386, 459, 459, 483, 483, 495, 518, 518, 540, 547, 548, 552, 552, 560, 560, 562, 600, 601, 601, 650, 659, 670, 678, 742, 759], "ζ = 1/2": [72, 72, 73, 73, 147, 147, 164, 164, 169, 169, 208, 208, 240, 240, 265, 265, 296, 296, 309, 309, 314, 314, 320, 320, 345, 345, 359, 359, 381, 381, 458, 458, 485, 485, 517, 517, 543, 543, 545, 545, 556, 556, 556, 556, 577, 577, 601, 601, 653, 653, 673, 673, 751, 751]}}, "density_of_states": {"bin_width_cm-1": 40, "percent_of_modes": [0, 1, 4, 6, 8, 6, 7, 11, 6, 6, 0, 6, 6, 10, 5, 6, 4, 2, 3, 1]}, "mean_frequency_cm-1": 396, "mean_frequency_by_element_cm-1": {"Cr": 303, "Sn": 203, "Ru": 265, "O": 465}, "debye_temperature_of_the_mean_frequency_K": 759, "widest_gap_cm-1": 51, "branch_groups": [{"branches": 30, "range_cm-1": [0, 403], "kinetic_energy_percent": {"O": 45, "Sn": 19, "Cr": 18, "Ru": 18}}, {"branches": 24, "range_cm-1": [454, 767], "kinetic_energy_percent": {"O": 93}}], "zero_point_energy_meV_per_atom": 73.6, "vibrational_free_energy_meV_per_atom": {"50 K": 74, "100 K": 73, "200 K": 66, "298 K": 53, "600 K": -22, "1000 K": -176}, "vibrational_entropy_J_per_K_mol_atoms": {"50 K": 0.5, "100 K": 2.9, "200 K": 9.7, "298 K": 16.1, "600 K": 30.7, "1000 K": 42.7}, "isochoric_heat_capacity_J_per_K_mol_atoms": {"50 K": 1.6, "100 K": 6.0, "200 K": 13.7, "298 K": 18.2, "600 K": 22.9, "1000 K": 24.1}, "isochoric_specific_heat_at_298_K_J_per_g_K": 0.446, "mean_on_site_force_constant_N_per_m": {"Cr": 319, "Sn": 381, "Ru": 534, "O": 231}, "rms_displacement_along_one_axis_at_298_K_Å": {"Cr": 0.054, "Sn": 0.054, "Ru": 0.049, "O": 0.071}, "rms_displacement_along_one_axis_at_0_K_Å": {"Cr": 0.036, "Sn": 0.03, "Ru": 0.029, "O": 0.053}, "rms_displacement_by_axis_at_298_K_Å": {"Cr": {"c": 0.05, "perpendicular to c": 0.056}, "Sn": {"c": 0.048, "perpendicular to c": 0.057}, "Ru": {"c": 0.045, "perpendicular to c": 0.051}, "O": {"c": 0.062, "perpendicular to c": 0.075}}}, "ground_state": {"method": "r²SCAN+U", "program": "dft", "energy_above_hull_meV_per_atom": 39, "magnetic_order": "ferrimagnetic"}, "notes_on_the_results": {"notes": ["The zone's boundary is listed only where a wave doubles the cell. The softest mode there has 42% of its kinetic energy on Sn, 26% on Ru, 20% on O and 12% on Cr, and moves the atoms mostly perpendicular to c. Sn moves furthest.", "It's calculated as a metal, without LO–TO splitting, so if the real crystal has a gap, the top of each band of modes may be too low.", "The remaining notes are on the crystal's structure and ground state.", "The crystal has moments on Ru, which has no U, and in our tests on such compounds so narrow a gap in r²SCAN+U was typically a seventh of HSE06's."]}, "run_times": {"this_property": ["r²SCAN+U single point, 74 runs (spin-polarised): from 30 s (18 atoms, 256 k-points) to 4.4 min (36 atoms, 128 k-points) on 16 vCPUs, summing to 2.0 h.", "phonopy, phonon spectrum and thermal properties from given force constants (18 atoms): 1 s on 4 vCPUs (AMD EPYC).", "phonopy, phonon density of states from given force constants (18 atoms): 1 s on 4 vCPUs (AMD EPYC).", "phonopy, phonon dispersion from given force constants (18 atoms): 2 s on 4 vCPUs (AMD EPYC).", "Together these used 32 vCPU-hours."]}}